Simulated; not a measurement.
{"formula": "Ca3Fe2O5Cl2", "space_group": "I4/mmm", "property": "electronic permittivity and Born charges", "method": {"name": "HSE06 perturbation theory, with the ions held, on the structure from r²SCAN+U+rVV10 (U = 2.5 eV on Fe), in its magnetic order and averaged over that order's domains", "program": "dft", "known_error": "In our tests of HSE06 on 15 magnetic insulators, beside four in which it gave no value or didn't finish, the electronic permittivity was typically 6% from the measured one, and no crystal's mean error was much over 10%, except in two compounds of Eu, whose values were 20 and 51% too high."}, "notes": ["The indices and the reflectance, at normal incidence, hold well below the gap and above the vibrations, and the polarisability is by Clausius and Mossotti's relation. A single permittivity is a mean over directions, and the single index and the reflectance follow from the mean electronic permittivity. The principal indices are listed lowest first, and the birefringence is their spread.", "Tensors have x along a and y in the plane of a and b, and a Born tensor is that of the atom at its site's listed position, with a row for each direction of the field. An element's sites are numbered in the structure's order.", "The remaining notes are on the crystal's structure and ground state.", "In our tests on oxides, the gap in r²SCAN with a U missed measured ones by 0.5 eV on average, and was about as often too wide as too narrow.", "r²SCAN+U+rVV10 can choose the wrong magnetic order, or give one to a crystal that really has none."], "caution": "Some of these results are doubtful; see the notes after them.", "values": {"electronic_permittivity": 4.15, "refractive_index": 2.04, "principal_refractive_indices": [1.976, 2.067, 2.067], "birefringence": 0.092, "reflectance_below_the_gap": 0.117, "electronic_polarisability_Å3_per_formula_unit": 20.8, "electronic_permittivity_tensor": [[4.27, 0, 0], [0, 4.27, 0], [0, 0, 3.9]], "born_charges_e": [{"site": "Ca1", "mean": 2.41, "tensor": [[2.55, 0, 0], [0, 2.55, 0], [0, 0, 2.13]]}, {"site": "Ca2", "mean": 2.51, "tensor": [[2.47, 0, 0], [0, 2.47, 0], [0, 0, 2.58]]}, {"site": "Fe", "mean": 3.73, "tensor": [[4.15, 0, 0], [0, 4.15, 0], [0, 0, 2.87]]}, {"site": "O1", "mean": -2.09, "tensor": [[-1.69, 0, 0], [0, -1.69, 0], [0, 0, -2.9]]}, {"site": "O2", "mean": -2.51, "tensor": [[-3.78, 0, 0], [0, -2.07, 0], [0, 0, -1.69]]}, {"site": "Cl", "mean": -1.37, "tensor": [[-1.2, 0, 0], [0, -1.2, 0], [0, 0, -1.69]]}]}, "structure": {"cell": {"a": 3.859, "c": 22.872}, "sites": [["Ca", "2a", 0, 0, 0], ["Ca", "4e", 0, 0, 0.1554], ["Fe", "4e", 0, 0, 0.4179], ["O", "2b", 0, 0, 0.5], ["O", "8g", 0, 0.5, 0.0932], ["Cl", "4e", 0, 0, 0.2948]], "relaxed_in": "r²SCAN+U+rVV10 (U = 2.5 eV on Fe)", "starting_structure": "a calculated one from the Materials Project"}, "ground_state": {"method": "r²SCAN+U+rVV10", "program": "dft", "energy_above_hull_meV_per_atom": 16, "magnetic_order": "antiferromagnetic"}, "notes_on_the_results": {"notes": ["The structure's stability wasn't tested in HSE06. In r²SCAN+U+rVV10 a vibration at Γ is imaginary, at 75i cm⁻¹."]}, "run_times": {"this_property": ["HSE06 single point (24 atoms, 24 k-points, spin-polarised): 59 s on 16 vCPUs (AMD EPYC).", "HSE06 DFPT permittivity and Born charges with their ground state (24 atoms, 24 k-points, further k-points of its own for the field's response, spin-polarised): 5.6 min on 32 vCPUs (AMD EPYC).", "Together these used 3.2 vCPU-hours."]}}